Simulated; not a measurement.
{"formula": "BaIr2GaP", "space_group": "I4mm", "property": "surface energy and work function", "of": {"face": "(1 0 1)", "terminations": ["P, with Ir at 0.34 Å beneath it as cut", "Ga, with Ir at 0.44 Å beneath it as cut"]}, "method": {"name": "r²SCAN on a slab", "program": "dft", "known_error": "In our r²SCAN tests, work functions were 0.2 eV too low on average and up to 0.7 (37 faces of 16 crystals), and five elements' mean surface energies within 21% of measurement; compounds' are untested."}, "notes": ["The surface stress is rough: in our test on one face of a metal, it went from 0.8 to 1.9 N/m with the mesh and the thickness.", "The cut breaks 7.5 Ba–P (3.41 Å), 7.5 Ir–Ir (2.90 Å), 3.8 Ir–Ga (2.49 Å) and 3.8 Ir–P (2.31 Å) bonds per nm², for the two new faces together.", "The slab's two sides differ, so its energy and stress are their means, and any pair of numbers is in the order of the terminations.", "The slab is bare and stoichiometric. A learned potential (PET-OMat) chose its cut and starting positions, from which r²SCAN relaxed it, with its middle held. A reconstruction may have been missed, and no other thickness was tried.", "The values leave out spin–orbit coupling."], "caution": "Some of these results are doubtful; see the notes after them.", "values": {"mean_surface_energy_J_per_m2": 1.33, "work_function_eV": [4.49, 3.98], "mean_tensile_surface_stress_averaged_over_directions_N_per_m": 1.1, "outer_atoms_move_out_from_slab_middle_A": [{"P": 0.0}, {"Ga": 0.44}]}, "structure": {"cell": {"a": 4.1, "c": 12.338}, "sites": [["Ba", "2a", 0, 0, 0], ["Ir", "4b", 0, 0.5, 0.232], ["Ga", "2a", 0, 0, 0.3464], ["P", "2a", 0, 0, 0.6453]], "relaxed_in": "r²SCAN", "starting_structure": "a calculated one from the Open Quantum Materials Database", "slab": {"atoms": 20, "thickness_A": 15.6, "surface_cell": {"a": 4.1, "b": 6.82, "gamma": 107.5}}}, "ground_state": {"method": "r²SCAN", "program": "dft", "energy_above_hull_meV_per_atom": 0, "magnetic_order": "none"}, "notes_on_the_results": {"notes": ["Those differ slightly, which adds to the error of any difference between the runs, and can by itself fail a check.", "Another cut of this face gives 1.32 J/m², as the mean of its two sides."]}, "run_times": {"this_property": ["The learned potential PET-OMat, first guess at the structure, which DFT may not use (5 atoms): 9 s on 4 vCPUs (Intel Xeon).", "The learned potential PET-OMat, screening and relaxations of candidate slabs, 3 runs (at most 112 atoms): from 45 s (1 face) to 1.9 min (12 faces) on 16 vCPUs (AMD EPYC), summing to 3.6 min.", "r²SCAN relaxation in a fixed cell, 4 runs (cell with vacuum): from 27 s (15 atoms, 81 k-points, 5 steps) to 1.9 min (40 atoms, 30 k-points, 10 steps) on 16 vCPUs, summing to 3.9 min.", "r²SCAN single point, 6 runs: from 17 s (10 atoms, 1,100 k-points) to 3.5 min (25 atoms, 98 k-points, cell with vacuum) on 16 vCPUs, summing to 9.1 min.", "r²SCAN single point, 3 runs (5 atoms): from 1.8 min (2,156 k-points) to 3.8 min (2,254 k-points) on 4 vCPUs (Intel Xeon), summing to 8.7 min.", "r²SCAN relaxation in a fixed cell (30 atoms, 49 k-points, cell with vacuum, 4 steps): 5.0 min on 16 vCPUs (Intel Xeon).", "r²SCAN single point (30 atoms, 100 k-points, cell with vacuum): 2.7 min on 16 vCPUs (Intel Xeon).", "Together these used 7.1 vCPU-hours.", "These runs were for 5 cuts of its faces together."]}}